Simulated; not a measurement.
{"formula": "Na3ScF7", "space_group": "Cm", "property": "electric field gradients and quadrupole couplings", "method": {"name": "r²SCAN", "program": "dft", "known_error": "In our tests on 74 crystals, none a known magnet or with a U, 83 quadrupole couplings lay typically 10% from the measured ones, but small ones can be far off, and in four salts with nearly degenerate d orbitals Fe's Mössbauer splittings were mostly 1.6 to 3 times too large."}, "notes": ["The gradients are for atoms at rest. Vzz is the tensor's principal value of largest size. A coupling is the size of eQVzz/h, for the isotope's tabulated quadrupole moment Q (Stone, IAEA, INDC(NDS)-0833, 2021). A site's number counts its element's sites in the structure's order.", "The gradients are those of the magnetic state, whose order, uneven filling of the orbitals or slight distortion can give a site a gradient or an asymmetry that the structure's symmetry forbids. Where it makes a site's atoms differ, the largest is given. An NQR line leaves out the hyperfine field of that order, which would split it.", "The remaining notes are on the crystal's structure and ground state.", "r²SCAN can give a metal moments that are too large, or that the real one lacks, and can choose the wrong order."], "caution": "The crystal's structure or ground state is in some doubt; see the notes after the results.", "values": {"sites": {"Na1": {"Vzz_1e21_V_per_m2": -0.56, "asymmetry": 0.51, "Vzz_axis": "towards a neighbouring F", "isotope": "23Na", "quadrupole_coupling_size_MHz": 1.42, "highest_NQR_line_MHz": 0.74}, "Na2": {"Vzz_1e21_V_per_m2": 0.55, "asymmetry": 0.49, "Vzz_axis": "at 54° to its shortest bond (to F)", "isotope": "23Na", "quadrupole_coupling_size_MHz": 1.4, "highest_NQR_line_MHz": 0.725}, "Sc": {"Vzz_1e21_V_per_m2": -2.12, "asymmetry": 0.12, "isotope": "45Sc", "quadrupole_coupling_size_MHz": 11.3, "highest_NQR_line_MHz": 2.41}, "F1": {"Vzz_1e21_V_per_m2": 3.78, "asymmetry": 0.45}, "F2": {"Vzz_1e21_V_per_m2": 2.66, "asymmetry": 0.38}, "F3": {"Vzz_1e21_V_per_m2": -2.49, "asymmetry": 0.72}, "F4": {"Vzz_1e21_V_per_m2": 10.6, "asymmetry": 0.33}, "F5": {"Vzz_1e21_V_per_m2": 10.6, "asymmetry": 0.31}}}, "structure": {"cell": {"a": 7.924, "b": 7.708, "c": 5.948, "beta": 129.32}, "sites": [["Na", "2a", 0, 0, 0], ["Na", "4b", 0.0002, 0.2752, 0.4348], ["Sc", "2a", 0.438, 0, 0.8709], ["F", "2a", 0.1279, 0, 0.4822], ["F", "2a", 0.3159, 0, 0.082], ["F", "2a", 0.629, 0, 0.758], ["F", "4b", 0.1459, 0.3131, 0.1941], ["F", "4b", 0.3866, 0.2588, 0.7196]], "relaxed_in": "r²SCAN", "starting_structure": "a calculated one from the Alexandria database"}, "ground_state": {"method": "r²SCAN", "program": "dft", "energy_above_hull_meV_per_atom": 55, "magnetic_order": "ferromagnetic", "kind_of_order_is_decided_in_this_method": false}, "notes_on_the_results": {"notes": ["At Sc, F1, F2, F3, F4 and F5, a coarser mesh of k-points may change the gradient by up to a quarter, or by 0.04 × 10²¹ V/m² where it is small.", "The remaining notes are on the crystal's structure and ground state.", "The magnetic order is undecided, since the lowest states are too close to rank with confidence.", "The crystal's carriers and moments are those of holes in its anions' p bands. A functional without exact exchange spreads such holes too far, and so can a hybrid on the same symmetric structure. A real crystal would probably trap them, on single anions or in bonds between two, and not be a magnetic metal."]}, "run_times": {"this_property": ["r²SCAN single point with electric field gradients, 2 runs (11 atoms, spin-polarised): 71 s (648 k-points) and 2.2 min (1,344 k-points) on 16 vCPUs (Intel Xeon)."]}}